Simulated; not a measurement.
{"formula": "Cu14ZnAl", "space_group": "Amm2", "property": "plasma frequency and Fermi velocity", "method": {"name": "r²SCAN", "program": "The DFT code and BoltzTraP2 26.3.1", "known_error": "In our tests on 28 metals, its plasma frequencies missed the measured ones by 13% in the median and were mostly too high, most of all in the magnets Fe and FeSn, at 1.7 and 2.6 times the measured."}, "notes": ["BoltzTraP2 interpolated the bands from 3430 irreducible k-points. The sums over the Fermi surface are at 300 K, without spin–orbit coupling. The plasma frequency is Drude's, unscreened. All electrons are taken to have one mean free path λ, which isn't calculated. Correlations that make electrons heavier are left out."], "values": {"plasma_frequency_eV": 7.31, "rms_fermi_velocity_1e5_m_per_s": 8.98, "resistivity_times_mean_free_path_1e-16_ohm_m2": 8.89, "lowest_plasma_frequency_eV": 7.26, "highest_plasma_frequency_eV": 7.38, "resistivity_times_mean_free_path_along_best_axis_1e-16_ohm_m2": 8.64, "resistivity_times_mean_free_path_along_worst_axis_1e-16_ohm_m2": 9.04}, "structure": {"cell": {"a": 8.316, "b": 5.158, "c": 8.756}, "sites": [["Cu", "2a", 0, 0, 0], ["Cu", "2a", 0, 0, 0.5002], ["Cu", "4c", 0.2475, 0, 0.1696], ["Cu", "4c", 0.248, 0, 0.6701], ["Cu", "4d", 0, 0.25, 0.7502], ["Cu", "4e", 0.5, 0.2497, 0.5911], ["Cu", "8f", 0.2472, 0.2497, 0.9206], ["Zn", "2b", 0.5, 0, 0.342], ["Al", "2b", 0.5, 0, 0.8415]], "relaxed_in": "r²SCAN", "starting_structure": "a calculated one from the Alexandria database"}, "ground_state": {"method": "r²SCAN", "program": "dft", "energy_above_hull_meV_per_atom": 24, "magnetic_order": "none"}, "notes_on_the_results": {"notes": ["The plasma frequency is 7.38 eV along b, 7.29 along a and 7.26 along c, with a root mean square of 7.31. On their own k-mesh, these sums have 0.30 states per eV and atom at the Fermi level.", "The resistivity times λ is 8.64 × 10⁻¹⁶ Ω m² along b, 9.00 along a and 9.04 along c, with a harmonic mean of 8.89."]}, "run_times": {"this_property": ["r²SCAN single point with band energies, 17 runs (16 atoms, 256 k-points): from 29 s (bands at 78 k-points) to 3.4 min (bands at 320 k-points) on 16 vCPUs (Intel Xeon), summing to 23 min.", "BoltzTraP2, band interpolation and Boltzmann transport, 4 runs (16 atoms, 7 bands): from 14 s (78 irreducible k-points) to 36 s (1,248 irreducible k-points) on 4 vCPUs (Intel Xeon), summing to 92 s.", "BoltzTraP2, band interpolation and Boltzmann transport (16 atoms, 7 bands, 3,430 irreducible k-points): 43 s on 32 vCPUs (AMD EPYC).", "Together these used 6.7 vCPU-hours."]}}